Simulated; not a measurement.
{"formula": "Y2NiAuGa4", "space_group": "Amm2", "property": "Mössbauer parameters", "of": {"nucleus": "197Au"}, "method": {"name": "r²SCAN", "program": "dft", "known_error": "Those of linear gold(I) were 11 to 38% too small, and those of square-planar gold(III) up to 1.9 mm/s off, most of all where the measured one is near zero."}, "notes": ["Spin–orbit coupling is left out, which can move the gradients at and beside Au. In our tests it moved some heavy elements' by next to nothing, and Bi's in Bi₂Se₃ by over half.", "The line was fitted to shifts from −1.47 to +2.45 mm/s, so one outside that range may be further off."], "values": {"sites": {"Au": {"isomer_shift_mm_per_s": null, "quadrupole_splitting_mm_per_s": 1.22, "Vzz_1e21_V_per_m2": 11.5, "asymmetry": 0.15, "Vzz_axis": "along a"}}}, "structure": {"cell": {"a": 6.584, "b": 4.337, "c": 10.095}, "sites": [["Y", "2a", 0, 0, 0], ["Y", "2b", 0.5, 0, 0.1684], ["Ni", "2a", 0, 0, 0.2859], ["Au", "2b", 0.5, 0, 0.8786], ["Ga", "4c", 0.1879, 0, 0.7103], ["Ga", "4c", 0.2912, 0, 0.4501]], "relaxed_in": "r²SCAN", "starting_structure": "a calculated one from the Open Quantum Materials Database"}, "ground_state": {"method": "r²SCAN", "program": "dft", "energy_above_hull_meV_per_atom": 49, "magnetic_order": "none"}, "notes_on_the_results": {"notes": ["The parameters are for atoms at rest. Velocities are for the γ ray of 77.3 keV. The splitting has the sign of eQVzz, for the ground level's tabulated quadrupole moment Q of +547 mb (Stone, IAEA, INDC(NDS)-0833, 2021).", "At Au the isomer shift comes out as +4.04 mm/s.", "By Löwdin's projections in the DFT code, Au's d orbitals hold 9.47 electrons, and dxy + dx²−y² − (dxz + dyz)/2 − dz² is +0.01, with z along the axis of Vzz. These counts move charge from anions to cations, so they compare only between sites with like neighbours, and to about 0.03 electron. A positive imbalance makes Vzz more positive, but uneven p orbitals, which aren't counted, often outweigh it.", "The isomer shift is against a source in Pt, from the density at the nucleus by a straight line that is fitted to the measured shifts of 12 sites. It misses those by nearly a fifth of their range, so the shift isn't given as a value."]}, "run_times": {"this_property": ["r²SCAN single point with electric field gradients (8 atoms, 2,688 k-points): 4.0 min on 4 vCPUs (Intel Xeon).", "r²SCAN single point with electric field gradients on a coarser k-mesh as a check (8 atoms, 1,350 k-points): 2.1 min on 4 vCPUs (Intel Xeon).", "r²SCAN single point (8 atoms, 600 k-points): 45 s on 4 vCPUs (AMD EPYC).", "Together these used 28 vCPU-minutes."]}}